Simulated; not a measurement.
{"formula": "BaCu2SnS4", "space_group": "P3_121", "property": "point defect", "of": {"defect": "Mg on Cu's site"}, "method": {"name": "HSE06 supercell at one k-point, with the atoms held where r²SCAN left them after a search in PBEsol, and corrected for its size", "program": "VASP 6.6.1, with our DFT code for the band gap and the permittivities, and pydefect 0.10.1 for the correction"}, "notes": ["Charges from +1 to −3 were calculated, in a supercell of 72 atoms whose images lie 11.1 Å apart. There, at one mean-value k-point, away from Γ, VASP relaxed 21 defect structures with PBEsol, and then, with r²SCAN, the best at each charge that the defect held. A relaxation stops, often at its first step in the second functional, once it is predicted to gain under 4 meV more in the first or 8 meV in the second, and that gain is counted. One that runs out of steps may have up to 50 meV left. The size correction (after Kumagai and Oba) uses a static permittivity of 11.2 to 11.8 by axis.", "Only the nearest neighbours are listed, so longer bonds may be left out.", "The remaining notes are on the crystal's structure and ground state.", "r²SCAN puts Cu's and Ag's filled d levels too high, so such a compound's gap is typically 0.6 to 1.1 eV too narrow, and can close."], "caution": "Some of these results are doubtful; see the notes after them.", "structure": {"cell": {"a": 6.389, "c": 15.718}, "sites": [["Ba", "3a", 0.4261, 0, "1/3"], ["Cu", "6c", 0.0635, 0.4321, 0.4214], ["Sn", "3b", 0.2945, 0, "5/6"], ["S", "6c", 0.0601, 0.5582, 0.0469], ["S", "6c", 0.1124, 0.7653, 0.502]], "relaxed_in": "r²SCAN", "starting_structure": "a calculated one from the Materials Project"}, "values": {"host_band_gap_eV": 1.6, "stable_charges": [1, 0], "further_charges_may_be_stable": true, "transition_levels": [{"charges": "+1/0", "above_valence_band_eV": null, "below_conduction_band_eV": null}]}, "ground_state": {"method": "r²SCAN", "program": "our DFT code", "energy_above_hull_meV_per_atom": 0, "magnetic_order": "none"}, "notes_on_the_results": {"notes": ["VASP then ran HSE06 on five of the defect's structures and on the perfect cell, with the atoms held. Those are the states that were stable in r²SCAN or might become so, and the hybrid hasn't tested any other charge. The valence-band top is the perfect cell's highest level, moved by r²SCAN's step from its k-point to the true top, and the gap of 1.6 eV is HSE06's by our DFT code. These values leave out spin–orbit coupling, which narrows the ground state's gap by 0.02 eV.", "The study in r²SCAN has these doubts. At a charge of −1, but for the move of the conduction-band bottom to HSE06's, electrons are bound hardly more deeply than in the perfect crystal, if at all, and may lie on the host. So that charge isn't counted. Whether a charge more negative than 0 is stable isn't known, since that turns on an energy that this method can't give. The hybrid ran only on its structures, so a level beside a charge of −1 isn't settled here either.", "As the Fermi level rises through the gap, the defect's charge goes from +1 to 0. (+1/0) isn't settled: at a charge of 0, the search for a trapped electron found only one that has at most a quarter of its orbital on any one atom, and whose depth this method can't give. It isn't known whether the defect can turn negative.", "Counting from the valence-band top, the study from r²SCAN's energies, in the same gap, has (+1/−1) unsettled at 1.47 eV. Not all of that study's levels are settled.", "At a charge of +1, it has 4 S at 2.40 to 2.45 Å, where Cu had 4 S at 2.31 to 2.37 Å.", "These further numbers aren't settled. By HSE06's own states, at +1, 0, −1, −2 and −3, (+1/0) lies 0.25 eV inside the conduction band."], "on_the_method": {"known_error": "Twenty donors' levels were 0.13 eV from measured ones on average, but the eight deeper than 0.1 eV were 0.3 off and the worst 1.2."}}, "run_times": {"this_property": ["Our DFT code, HSE06 single point with band energies (24 atoms, 36 k-points, bands at 1 k-point): 5.0 min on 16 vCPUs (AMD EPYC).", "Our DFT code, r²SCAN single point with band energies (24 atoms, 50 k-points, bands at 4 k-points): 34 s on 4 vCPUs (AMD EPYC).", "Our DFT code, r²SCAN DFPT Γ-point phonons, permittivity and Born charges with their ground state (24 atoms, 72 k-points, further k-points of its own for the field's response): 6.9 min on 16 vCPUs (Intel Xeon 6975P-C).", "pydefect, finite-size charge corrections, 34 runs: 2 to 4 s each on 4 vCPUs (AMD EPYC), summing to 94 s.", "Its runs, timed or not, include those on the perfect crystal, and the semilocal search for the defect's structures."]}}